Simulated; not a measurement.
{"material": "P6₄22 TaSi₂(0001) on Pm-3m SrMg(110)", "family": "joints between two conductors", "design": {"substrate": "SrMg", "film": "TaSi2", "fit": 1}, "method": "One abrupt interface between two stoichiometric slabs in vacuum, at 0 K, with the film strained to the substrate. Indices are on the axes of each space group's standard setting. Each crystal was relaxed beforehand in r²SCAN+rVV10 in VASP. The learned potential PET-MAD ranked its faces and endings, and with D3 chose the arrangement, and but for magnetic metals and some other magnets set the film's thinning and inner displacements and each slab's far face, which DFT holds as they are. r²SCAN+rVV10 in our DFT code (PAW, 480 eV, dipole correction) relaxed up to 6 Å on each side of the interface, and the same atoms of each slab alone, for up to three pairs of endings. The values are those of the pair with the highest work of separation less the cost of its two cuts, which is the potential's less what the bare slabs gain in DFT.", "check_against_measurements": {"summary": "The works were compared with published values for 30 pairs. The 6 pairs of solid elements, whose values rest on estimated surface energies, were 0.27 J/m² off (root mean square), but the 24 of a metal on a carbide, nitride or boride, mostly measured as liquid drops and then raised by 28% (the median by which the solid metals' calculated surface energies exceed their liquids' measured surface tensions), were 1.3 J/m² too high on average, and their differences hardly beat predicting none (1.15 against 1.26 J/m²). The work functions of 41 faces, nearly all of elements, were 0.31 eV off, and 0.11 eV too low on average. Works between other compounds, and the distance, are unchecked. About a fifth of the library was added after this comparison: most of its magnets, ordered alloys and semimetals, every crystal of over 24 atoms, and those with Pr, Nd or a noble gas.", "properties": {"work of separation": {"bar": "missed, with an error in a change of 1.18 J/m², against a bar of 0.45 and 1.44 for predicting no change", "least_change_taken_as_resolved": "1.45 J/m²"}, "contact potential": {"bar": "missed, with an error in a change of 0.41 eV, against a bar of 0.30 and 0.82 for predicting no change", "least_change_taken_as_resolved": "0.45 eV"}}}, "warnings": ["Nothing tests how far the two crystals would react in time, or whether this interface could be grown. Other faces, endings or oxygen contents can give very different values."], "substrate": {"formula": "SrMg", "space_group": "Pm-3m", "lattice_lengths_A": [4.179, 4.179, 4.179], "face": "(110)", "cells_in_the_ending": 1, "outer_planes_before_relaxing": "SrMg, SrMg at 3.0 Å", "on_the_relaxed_bare_face": "each element's outermost atom lies at a depth of 0.0 Å for Sr and 0.3 Å for Mg", "bare_work_function_eV": 2.91}, "film": {"formula": "TaSi2", "space_group": "P6_422", "lattice_lengths_A": [4.767, 4.767, 6.553], "face": "(0001)", "cells_in_the_ending": 1, "outer_planes_before_relaxing": "TaSi₂, TaSi₂ at 2.2 Å", "on_the_relaxed_bare_face": "each element's outermost atom lies at a depth of 0.0 Å for Si and 0.2 Å for Ta", "note": "The lattice lengths are the unstrained crystal's, and the bare levels the strained film's.", "bare_work_function_eV": 4.3}, "fit": "5 cells of TaSi₂(0001) on 4 of SrMg(110), with [1-100] along [001], in 98.8 Å² and 122 atoms; the film is strained by +1.2% and −0.8% in the plane and +0.1% along its normal", "values": {"work_of_separation_J_per_m2": 2.03, "shortest_distance_across_A": 2.64, "contact_potential_eV": 1.39}, "standard_errors": {}, "definitions": {"work_of_separation_J_per_m2": "The energy to part the interface into two relaxed slabs, with the film still strained.", "shortest_distance_across_A": "The shortest distance between an atom of the substrate and one of the film.", "contact_potential_eV": "The film's work function less the substrate's, on the bare faces that join."}, "search": ["the learned potential PET-MAD, with D3's dispersion, relaxed 32 placings, and has a work of separation of 2.12 J/m² for this one", "SrMg ends, before relaxing and in one cell of its face, in SrMg, SrMg at 3.0 Å", "TaSi₂ ends, before relaxing and in one cell of its face, in TaSi₂, TaSi₂ at 2.2 Å", "TaSi₂ is chiral, and the search may have laid it in either hand"], "other_endings": [], "bonding": "shortest distance across 2.64 Å (Si–Mg, the film's atom first); contacts within 1.17 times their covalent radii and 0.7 Å of both atoms' shortest: Si–Mg 8.1 per nm² at 2.64–2.93 Å, Si–Sr 8.1 per nm² at 2.86–3.41 Å, Ta–Mg 4.0 per nm² at 3.01–3.17 Å, Ta–Sr 3.0 per nm² at 3.39–3.50 Å", "structure": {"cell_A": [[-8.358, 0.0, 0.0], [-4.179, -11.82, 0.0], [0.0, 0.0, 35.84]], "symbols": "Sr Mg Sr Mg Sr Mg Sr Mg Sr Mg Sr Mg Sr Mg Sr Mg Sr Mg Sr Mg Sr Mg Sr Mg Sr Mg Sr Mg Sr Mg Sr Mg Ta Si Si Ta Si Si Ta Si Si Ta Si Si Ta Si Si Ta Si Si Ta Si Si Ta Si Si Ta Si Si Ta Si Si Ta Si Si Ta Si Si Ta Si Si Ta Si Si Ta Si Si Ta Si Si Ta Si Si Ta Si Si Ta Si Si Ta Si Si Ta Si Si Ta Si Si Ta Si Si Ta Si Si Ta Si Si Ta Si Si Ta Si Si Ta Si Si Ta Si Si Ta Si Si", "substrate_atoms": 32, "positions_from_the_learned_potential_A": [[-8.36, -2.96, 6.69], [-6.27, -5.92, 6.9], [-8.36, -5.91, 9.7], [-6.27, -2.95, 9.59], [-8.35, -2.92, 12.63], [-6.27, -5.91, 12.62], [-8.37, -5.46, 15.59], [-5.77, -3.14, 15.8], [-4.18, -2.96, 6.69], [-10.45, -5.92, 6.9], [-4.18, -5.91, 9.7], [-2.09, -2.95, 9.59], [-4.16, -3.03, 12.59], [-10.41, -6.0, 12.64], [-4.2, -6.31, 15.54], [-2.63, -2.85, 15.85], [-8.36, -8.87, 6.69], [-2.09, -0.01, 6.9], [-4.18, -0.0, 9.7], [-6.27, -8.86, 9.59], [-8.32, -8.86, 12.57], [-2.18, -0.05, 12.67], [-8.75, -11.77, 15.47], [-6.78, -8.94, 15.85], [-4.18, -8.87, 6.69], [-6.27, -0.01, 6.9], [-8.36, -0.0, 9.7], [-10.45, -8.86, 9.59], [-4.16, -8.97, 12.68], [-6.28, -0.04, 12.48], [-0.11, -0.11, 15.58], [-9.97, -8.61, 15.73], [-7.16, -4.68, 29.04], [-8.52, -2.29, 29.15], [-5.8, -7.08, 29.15], [-5.08, -5.87, 26.95], [-7.93, -5.87, 26.95], [-6.4, -3.5, 26.94], [-7.17, -7.05, 24.77], [-8.59, -4.73, 24.78], [-5.74, -4.63, 24.78], [-7.17, -4.68, 22.6], [-8.59, -2.27, 22.63], [-5.74, -7.1, 22.6], [-5.09, -5.85, 20.45], [-7.92, -5.88, 20.45], [-6.39, -3.51, 20.41], [-7.17, -7.09, 18.33], [-8.54, -4.68, 18.37], [-5.81, -4.75, 18.09], [-2.98, -7.04, 29.04], [-4.34, -4.65, 29.15], [-9.98, -9.44, 29.15], [-9.26, -8.23, 26.95], [-3.75, -8.23, 26.95], [-2.22, -5.86, 26.94], [-11.35, -9.41, 24.77], [-4.41, -7.09, 24.78], [-9.92, -7.0, 24.78], [-2.99, -7.05, 22.6], [-4.41, -4.62, 22.6], [-9.91, -9.45, 22.58], [-9.26, -8.23, 20.34], [-3.74, -8.25, 20.46], [-2.23, -5.87, 20.41], [-11.34, -9.42, 18.3], [-4.37, -7.1, 18.37], [-9.98, -6.99, 18.05], [-11.34, -11.77, 29.04], [-4.34, -9.38, 29.15], [-5.8, -2.35, 29.15], [-5.08, -1.14, 26.95], [-7.93, -1.14, 26.95], [-10.58, -10.59, 26.94], [-7.17, -2.32, 24.77], [-0.23, -0.0, 24.78], [-9.92, -11.72, 24.78], [-11.34, -11.77, 22.61], [-4.41, -9.35, 22.63], [-5.74, -2.37, 22.6], [-5.06, -1.14, 20.42], [-7.91, -1.18, 20.48], [-10.56, -10.6, 20.43], [-7.16, -2.32, 18.31], [-4.35, -11.79, 18.43], [-10.03, -11.77, 18.24], [-7.16, -9.41, 29.04], [-8.52, -7.01, 29.15], [-5.8, -11.8, 29.15], [-5.08, -10.59, 26.95], [-7.93, -10.59, 26.95], [-6.4, -8.23, 26.94], [-7.17, -11.77, 24.77], [-8.59, -9.46, 24.78], [-5.74, -9.36, 24.78], [-7.17, -9.41, 22.6], [-8.61, -7.02, 22.59], [-1.57, -0.02, 22.62], [-5.08, -10.58, 20.51], [-7.93, -10.59, 20.41], [-6.4, -8.23, 20.43], [-7.11, -11.78, 18.33], [-8.52, -9.49, 18.08], [-5.69, -9.43, 18.23], [-2.98, -2.32, 29.04], [-8.52, -11.74, 29.15], [-9.98, -4.71, 29.15], [-9.26, -3.5, 26.95], [-3.75, -3.5, 26.95], [-2.22, -1.13, 26.94], [-2.99, -4.68, 24.77], [-4.41, -2.37, 24.78], [-1.57, -2.27, 24.78], [-2.99, -2.33, 22.61], [-8.59, -11.72, 22.59], [-9.93, -4.76, 22.61], [-9.27, -3.49, 20.48], [-3.76, -3.49, 20.41], [-2.22, -1.13, 20.44], [-2.98, -4.67, 18.31], [-4.35, -2.27, 18.1], [-1.52, -2.29, 18.21]], "relaxed_positions_A": [[-8.36, -2.96, 6.69], [-6.27, -5.92, 6.9], [-8.36, -5.91, 9.7], [-6.27, -2.95, 9.59], [-8.33, -2.94, 12.59], [-6.27, -5.95, 12.59], [-8.28, -5.48, 15.55], [-5.64, -3.22, 15.89], [-4.18, -2.96, 6.69], [-10.45, -5.92, 6.9], [-4.18, -5.91, 9.7], [-2.09, -2.95, 9.59], [-4.16, -3.06, 12.57], [-10.37, -6.01, 12.64], [-4.15, -6.37, 15.49], [-2.56, -2.91, 15.79], [-8.36, -8.87, 6.69], [-2.09, -0.01, 6.9], [-4.18, -0.0, 9.7], [-6.27, -8.86, 9.59], [-8.33, -8.87, 12.54], [-2.18, -0.08, 12.67], [-8.76, -11.83, 15.43], [-6.83, -9.01, 15.85], [-4.18, -8.87, 6.69], [-6.27, -0.01, 6.9], [-8.36, -0.0, 9.7], [-10.45, -8.86, 9.59], [-4.14, -8.98, 12.62], [-6.28, -0.05, 12.46], [-0.15, -0.1, 15.56], [-9.94, -8.57, 15.74], [-7.17, -4.66, 29.09], [-8.53, -2.27, 29.2], [-5.81, -7.06, 29.2], [-5.08, -5.85, 27.0], [-7.94, -5.85, 27.0], [-6.41, -3.48, 26.99], [-7.17, -7.03, 24.82], [-8.6, -4.71, 24.83], [-5.75, -4.62, 24.83], [-7.18, -4.67, 22.65], [-8.6, -2.25, 22.65], [-5.76, -7.08, 22.64], [-5.11, -5.83, 20.47], [-7.95, -5.84, 20.44], [-6.38, -3.48, 20.43], [-7.24, -7.13, 18.37], [-8.52, -4.64, 18.32], [-5.81, -4.91, 17.96], [-2.99, -7.03, 29.09], [-4.35, -4.64, 29.2], [-9.99, -9.43, 29.2], [-9.26, -8.21, 27.0], [-3.76, -8.22, 27.0], [-2.23, -5.85, 26.99], [-11.35, -9.4, 24.82], [-4.42, -7.08, 24.83], [-9.93, -6.98, 24.83], [-3.0, -7.02, 22.65], [-4.41, -4.61, 22.63], [-9.92, -9.42, 22.62], [-9.25, -8.22, 20.33], [-3.77, -8.21, 20.46], [-2.24, -5.85, 20.43], [-11.34, -9.4, 18.34], [-4.36, -7.08, 18.36], [-9.99, -6.94, 17.97], [-11.35, -11.76, 29.09], [-4.35, -9.36, 29.2], [-5.81, -2.33, 29.2], [-5.08, -1.12, 27.0], [-7.94, -1.12, 27.0], [-10.59, -10.57, 26.99], [-7.17, -2.3, 24.82], [-0.24, 0.01, 24.83], [-9.93, -11.71, 24.83], [-11.35, -11.74, 22.65], [-4.41, -9.33, 22.66], [-5.75, -2.36, 22.63], [-5.07, -1.13, 20.45], [-7.92, -1.14, 20.48], [-10.55, -10.59, 20.44], [-7.14, -2.3, 18.34], [-4.33, -11.76, 18.42], [-9.98, -11.76, 18.24], [-7.17, -9.39, 29.09], [-8.53, -7.0, 29.2], [-5.81, -11.79, 29.2], [-5.08, -10.58, 27.0], [-7.94, -10.58, 27.0], [-6.41, -8.21, 26.99], [-7.17, -11.76, 24.82], [-8.6, -9.44, 24.83], [-5.75, -9.34, 24.83], [-7.17, -9.4, 22.66], [-8.6, -7.0, 22.61], [-1.58, -0.01, 22.64], [-5.09, -10.55, 20.51], [-7.95, -10.57, 20.43], [-6.39, -8.22, 20.46], [-7.04, -11.7, 18.35], [-8.65, -9.57, 17.98], [-5.61, -9.33, 18.16], [-2.99, -2.3, 29.09], [-8.53, -11.73, 29.2], [-9.99, -4.7, 29.2], [-9.26, -3.49, 27.0], [-3.76, -3.49, 27.0], [-2.23, -1.12, 26.99], [-3.0, -4.67, 24.82], [-4.42, -2.35, 24.83], [-1.57, -2.25, 24.83], [-2.99, -2.31, 22.66], [-8.59, -11.7, 22.63], [-9.93, -4.74, 22.63], [-9.28, -3.48, 20.48], [-3.78, -3.47, 20.41], [-2.22, -1.14, 20.44], [-3.0, -4.65, 18.32], [-4.3, -2.14, 18.02], [-1.49, -2.28, 18.12]], "largest_force_eV_per_A": 0.053}, "run_times": ["structure search with the learned potential PET-MAD and D3 (122 atoms): 128 s on 16 vCPUs (Intel Xeon).", "r²SCAN+rVV10 relaxation of a slab in our DFT code, 2 runs (90 to 122 atoms): 152 to 282 s each on 16 vCPUs (Intel Xeon).", "r²SCAN+rVV10 single point of a slab in our DFT code, 2 runs (90 to 122 atoms): 148 to 294 s each on 16 vCPUs (Intel Xeon).", "r²SCAN+rVV10 relaxation of a slab in our DFT code (32 atoms): 204 s on 16 vCPUs (Intel Xeon).", "r²SCAN+rVV10 single point of a slab in our DFT code (32 atoms): 124 s on 16 vCPUs (Intel Xeon)."]}